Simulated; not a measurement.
{"formula": "RbZn(HSeO3)2Br", "space_group": "P2/c", "property": "Seebeck coefficient against doping and temperature", "of": {"carriers": "holes"}, "method": {"name": "Boltzmann equation at a constant relaxation time, on HSE06's bands with spin–orbit coupling, as our own script fitted them to its levels and r²SCAN's", "program": "The DFT code and BoltzTraP2 26.3.1", "known_error": "In our only tests with gaps over 1 eV in r²SCAN, on three oxides and TiCoSb, whose gaps reach 2.2 eV, it fell short of all 14 measured coefficients, typically by a third. Our checks add no k-points between the lines that a note describes, so a value can occasionally be off by several times what they show, above all where many bands cross near an edge, as in a supercell."}, "notes": ["Each mass is that of one parabolic band with as many holes and the same conductivity or Seebeck coefficient.", "The values without an axis are for grains of all orientations side by side. In so low a symmetry the axes are the conductivity's principal ones, which are found anew at each doping and temperature.", "While one sign of carrier conducts, the coefficient depends on how the relaxation time changes with energy, and not on its length. The second set of values has scattering in proportion to the density of states, which in doped crystals missed measurements by more, nearly always falling short, and sometimes had the wrong sign.", "The highest power factor is sought among the dopings of 10¹⁷ to 10²¹ per cm³ that give the coefficient the carriers' own sign, and leave the Fermi level within 0.5 eV of the gap.", "Doping only moves the Fermi level in the static crystal's bands, which is crude at 10²¹ per cm³. Phonon drag and polarons are left out, and whether the crystal can be so doped or so heated isn't calculated.", "The remaining notes are on the crystal's structure and ground state.", "The gap in r²SCAN is typically 20 to 30% too narrow, by our tests."], "values": {"net_doping_per_cm3": [1e+18, 1e+19, 1e+20, 1e+21], "seebeck_coefficient_microvolt_per_K": {"300 K": [673, 474, 279, 97], "600 K": [730, 531, 333, 132], "900 K": [754, 556, 357, 155]}, "seebeck_coefficient_with_scattering_by_density_of_states_microvolt_per_K": {"300 K": [617, 419, 228, 81], "600 K": [706, 508, 311, 124], "900 K": [742, 544, 346, 149]}, "seebeck_coefficient_by_axis_microvolt_per_K": {"best conducting": {"300 K": [687, 489, 293, 107], "600 K": [740, 542, 343, 141], "900 K": [763, 564, 366, 163]}, "second": {"300 K": [649, 451, 255, 76], "600 K": [710, 512, 313, 115], "900 K": [737, 538, 340, 138]}, "third": {"300 K": [663, 465, 268, 81], "600 K": [716, 517, 319, 118], "900 K": [740, 541, 342, 139]}}, "conductivity_over_relaxation_time_1e18_per_ohm_m_s": {"300 K": [0.0099, 0.099, 0.97, 8.1], "600 K": [0.0075, 0.075, 0.74, 6.4], "900 K": [0.0059, 0.059, 0.58, 5.1]}, "conductivity_over_relaxation_time_by_axis_1e18_per_ohm_m_s": {"best conducting": {"300 K": [0.017, 0.17, 1.7, 15], "600 K": [0.014, 0.14, 1.4, 13], "900 K": [0.011, 0.11, 1.1, 10]}, "second": {"300 K": [0.0079, 0.079, 0.75, 5.2], "600 K": [0.005, 0.05, 0.49, 3.8], "900 K": [0.0036, 0.036, 0.35, 2.9]}, "third": {"300 K": [0.0052, 0.052, 0.51, 3.8], "600 K": [0.0036, 0.036, 0.35, 2.8], "900 K": [0.0026, 0.026, 0.26, 2.1]}}, "fermi_level_below_the_valence_band_top_eV": {"300 K": [-0.14, -0.08, -0.01, 0.07], "600 K": [-0.33, -0.21, -0.09, 0.05], "900 K": [-0.55, -0.37, -0.19, 0.01]}, "conductivity_mass_in_electron_masses": {"300 K": [2.8, 2.8, 2.9, 3.5], "600 K": [3.7, 3.8, 3.8, 4.4], "900 K": [4.8, 4.8, 4.8, 5.5]}, "seebeck_mass_in_electron_masses": {"300 K": [4.0, 4.0, 4.0, 3.5], "600 K": [3.1, 3.1, 3.1, 2.6], "900 K": [2.5, 2.5, 2.5, 2.1]}, "highest_power_factor_over_relaxation_time_1e10_W_per_m_K2_s": {"300 K": 10, "600 K": 13, "900 K": 13}, "doping_at_that_power_factor_per_cm3": {"300 K": 4e+20, "600 K": 5e+20, "900 K": 6e+20}, "seebeck_coefficient_at_that_power_factor_microvolt_per_K": {"300 K": 170, "600 K": 190, "900 K": 196}, "gap_of_these_bands_eV": 5.53}, "structure": {"cell": {"a": 6.489, "b": 6.264, "c": 10.732, "beta": 103.35}, "sites": [["Rb", "2e", 0, 0.167, 0.25], ["Zn", "2f", 0.5, 0.5521, 0.25], ["H", "4g", 0.0667, 0.3421, 0.59], ["Se", "4g", 0.295, 0.3157, 0.9869], ["Br", "2f", 0.5, 0.9436, 0.25], ["O", "4g", 0.035, 0.2203, 0.9239], ["O", "4g", 0.2464, 0.4534, 0.1145], ["O", "4g", 0.3133, 0.4879, 0.3827]], "relaxed_in": "r²SCAN", "starting_structure": "a calculated one from the Materials Project"}, "ground_state": {"method": "r²SCAN", "program": "dft", "energy_above_hull_meV_per_atom": 0, "magnetic_order": "none"}, "notes_on_the_results": {"notes": ["The bands are r²SCAN's, corrected by a fit to HSE06's own levels at 48 k-points. Near the edges the fit misses a point that is left out of it by about 9 meV, on average.", "The bands have a gap of 5.53 eV, against a gap of 4.66 eV in r²SCAN with spin–orbit coupling.", "Within 0.3 eV of their top, the valence bands have maxima at the zone-boundary point k = (0, 0.5, 0) (one valley) and at the zone-boundary point k = (0.5, 0, 0) (one valley, 0.01 eV lower). Here k is in the reciprocal axes of the conventional cell. Valleys with a barrier of under 15 meV between them count as one. Where two bands cross, the interpolation can make the crossing look like a valley.", "The sums count the calculated bands' states within 1.2 eV of the band edges, with BoltzTraP2's limit on the Fermi function's argument (fd._FD_XMAX) set to 60. For the second set, our script finds the mean squared velocity at each energy in bins of 0.005 meV, on up to eight randomly shifted k-meshes.", "BoltzTraP2 interpolated the bands from 361 k-points that symmetry leaves distinct, and misses further points near the edges by about 2 meV. The crystal's lattice planes lie up to 10.4 Å apart, so each k-point near a band edge was put on a line of 12 across the zone, at right angles to those planes. As a check, the sums were repeated with lines of half as many, and with a Fourier series that is smoother from one line to the next, each time with other random shifts. That changes the given tables of Seebeck coefficients and conductivities by 3% or less, with a coefficient's size taken as at least 86 μV/K and at most 500."]}, "run_times": {"this_property": ["r²SCAN+SOC single point with band energies, 5 runs (26 atoms, 24 k-points): from 21 s (bands at 6 k-points) to 48 s (bands at 54 k-points) on 16 vCPUs, summing to 3.2 min.", "Gaussian-process model of a hybrid's correction to the bands, 4 runs: 1 to 2 s each on 4 vCPUs (AMD EPYC), summing to 7 s.", "HSE06+SOC single point with band energies, 6 runs (26 atoms, 12 k-points, light settings): from 61 s to 2.1 min (both of those: bands at 6 k-points) on 32 vCPUs, summing to 8.9 min.", "r²SCAN+SOC single point with band energies, 3 runs (26 atoms, 24 k-points): from 91 s (bands at 76 k-points) to 4.5 min (bands at 75 k-points) on 16 vCPUs (Intel Xeon), summing to 8.5 min.", "BoltzTraP2, band interpolation and Boltzmann transport, 3 runs (26 atoms, 18 bands): from 23 s (184 irreducible k-points) to 25 s (361 irreducible k-points) on 4 vCPUs (Intel Xeon), summing to 72 s.", "BoltzTraP2, band interpolation and search for valleys (26 atoms, 18 bands, 141 irreducible k-points): 1 s on 4 vCPUs (Intel Xeon).", "Together these used 7.9 vCPU-hours."]}}